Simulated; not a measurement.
{"formula": "VCrGeC", "space_group": "P-3m1", "property": "altermagnetism and spin splitting", "method": {"name": "r²SCAN", "program": "dft", "known_error": "Its classing of a given order agreed with a second analysis for all 137 antiferromagnets in our tests, so it is as sure as the calculated order and structure."}, "notes": ["In the calculated order, spins are opposed in all of the Cr–Cr pairs at 2.69 Å and in none at 3.00 Å. The real crystal's pattern can be another.", "The remaining notes are on the crystal's structure and ground state.", "r²SCAN puts the magnetic metals Cr, Fe and Co too low in energy beside many of their compounds, so one that has been made can seem unstable, most of all where that element is among its competing phases.", "r²SCAN can give a metal moments that are too large, or that the real one lacks, and can choose the wrong order."], "values": {"is_altermagnet": false, "largest_spin_moment_within_a_sphere_μB": 2.01}, "structure": {"cell": {"a": 2.999, "c": 12.213}, "sites": [["V", "2d", "1/3", "2/3", 0.0876], ["Cr", "2d", "1/3", "2/3", 0.4155], ["Ge", "2d", "1/3", "2/3", 0.7507], ["C", "1a", 0, 0, 0], ["C", "1b", 0, 0, 0.5]], "relaxed_in": "r²SCAN", "starting_structure": "a calculated one from the Materials Project"}, "ground_state": {"method": "r²SCAN", "program": "dft", "energy_above_hull_meV_per_atom": 18, "magnetic_order": "antiferromagnetic"}, "notes_on_the_results": {"notes": ["It isn't an altermagnet, since a translation takes one spin's atoms to the other's, which makes the two spins' bands the same at every k-point. None of the orders that were searched is one."]}}